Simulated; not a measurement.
{"formula": "YPd3Au3", "space_group": "R-3", "property": "electric field gradients and quadrupole couplings", "method": {"name": "r²SCAN", "program": "our DFT code", "known_error": "These runs use's own PAW data, which differ from the ground state's."}, "notes": ["The gradients are for atoms at rest. Vzz is the tensor's principal value of largest size. A coupling is the size of eQVzz/h, for the isotope's tabulated quadrupole moment Q (Stone, IAEA, INDC(NDS)-0833, 2021).", "Spin–orbit coupling is left out, which can move the gradients at and beside Au. In our tests it moved some heavy elements' by next to nothing, and Bi's in Bi₂Se₃ by over half."], "caution": "Some of these results are doubtful; see the notes after them.", "values": {"sites": {"Y": {"Vzz_1e21_V_per_m2": 1.44, "asymmetry": 0.0}, "Pd": {"Vzz_1e21_V_per_m2": 4.18, "asymmetry": 0.91, "isotope": "105Pd", "quadrupole_coupling_size_MHz": 66.7, "highest_NQR_line_MHz": 17.9}, "Au": {"Vzz_1e21_V_per_m2": 12.3, "asymmetry": 0.47, "Vzz_axis": "at 73° to its shortest bond (to Pd)", "isotope": "197Au", "quadrupole_coupling_size_MHz": 163, "highest_NQR_line_MHz": 84.6}}}, "structure": {"cell": {"a": 7.686, "c": 14.408}, "sites": [["Y", "6c", 0, 0, 0.2394], ["Pd", "18f", 0.0433, 0.2392, 0.9218], ["Au", "18f", 0.0354, 0.2384, 0.4193]], "relaxed_in": "r²SCAN", "starting_structure": "a calculated one from the Alexandria database"}, "ground_state": {"method": "r²SCAN", "program": "our DFT code", "energy_above_hull_meV_per_atom": 59, "magnetic_order": "none"}, "notes_on_the_results": {"notes": ["By Löwdin's projections in our DFT code, Au's d orbitals hold 9.70 electrons, and dxy + dx²−y² − (dxz + dyz)/2 − dz² is +0.03, with z along the axis of Vzz. These counts move charge from anions to cations, so they compare only between sites with like neighbours, and to about 0.03 electron. A positive imbalance makes Vzz more positive, but uneven p orbitals, which aren't counted, often outweigh it.", "The gradient at Pd is what is left of large parts that cancel. In our repeats of gradients over 0.3 × 10²¹ V/m² that passed our other checks, our DFT code's and VASP's sizes differed by over a quarter at 3 of 36 sites of Pd.", "The gradient at Au is less sure than the known error says. Those of linear gold(I) were 11 to 38% too small, and those of square-planar gold(III) up to 1.9 mm/s off, most of all where the measured one is near zero.", "At Y and Pd, a coarser mesh of k-points may change the gradient by up to a quarter, or by 0.04 × 10²¹ V/m² where it is small.", "Where the asymmetry is near 1, Vzz's sign and axis say little."]}, "run_times": {"this_property": ["Our DFT code, r²SCAN single point with electric field gradients (14 atoms, 10×10×10 k-mesh): 55 s on 16 vCPUs (Intel Xeon).", "Our DFT code, r²SCAN single point with electric field gradients on a coarser k-mesh as a check (14 atoms, 400 k-points): 56 s on 4 vCPUs (Intel Xeon).", "Our DFT code, r²SCAN single point (14 atoms, 400 k-points): 19 s on 16 vCPUs (Intel Xeon).", "Together these used 23 vCPU-minutes."]}}